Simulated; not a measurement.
{"formula": "AgAl4Te7", "space_group": "Pmn2_1", "property": "magnetic ground state among collinear orders", "method": {"name": "r²SCAN+rVV10", "program": "dft", "known_error": "On metals with no moment on V to Ni or in an f shell in our tests, it told rightly whether a magnet has a net moment or is an antiferromagnet in 4 of 7, gave moments to 7 of 18 that have no magnetic order, and made weak magnets' moments several times too large. Its competing phases and elements may have used any of our builds. Put on one zero, their energies agreed within 0.13 meV per atom in nine of ten, but about one magnetic run in fifty ended in another state."}, "notes": ["The moments are spins alone, and a site's is that within a sphere whose radius is about 0.4 of its atom's shortest bond.", "A label such as Te2 counts that element's sites, in the structure's order.", "The polarisation is averaged over about 0.1 eV.", "The values leave out spin–orbit coupling."], "caution": "Some of these results are doubtful; see the notes after them.", "structure": {"cell": {"a": 16.044, "b": 7.443, "c": 7.036}, "sites": [["Ag", "2a", 0, 0.1697, 0], ["Al", "4b", 0.1281, 0.673, 0.0761], ["Al", "4b", 0.2402, 0.8281, 0.5613], ["Te", "2a", 0, 0.8181, 0.9075], ["Te", "4b", 0.108, 0.6547, 0.4431], ["Te", "4b", 0.1392, 0.357, 0.9113], ["Te", "4b", 0.2358, 0.1645, 0.4385]], "relaxed_in": "r²SCAN+rVV10", "starting_structure": "a calculated one from the Alexandria database"}, "values": {"magnetic_order": "ferromagnetic", "kind_of_order_is_decided_in_this_method": false, "net_moment_μB_per_formula_unit": 0.98, "magnetisation_T": 0.027, "site_moments_μB": {"Te2": 0.16, "Te3": 0.05}, "spin_polarisation_at_fermi_level_percent": 1, "list_of_orders": [{"order": "spins opposed in half of the Te2–Te2 pairs at 6.20 Å and none at 7.44 Å", "energy_meV_per_magnetic_atom": -0.1}, {"order": "parallel spins", "energy_meV_per_magnetic_atom": 0}, {"order": "spins opposed in half of the Te2–Te2 pairs at 6.20 Å and all at 7.44 Å", "energy_meV_per_magnetic_atom": 0.1}, {"order": "spins opposed in none of the Te2–Te2 pairs at 6.20 Å and all at 7.44 Å", "energy_meV_per_magnetic_atom": 0.2}]}, "ground_state": {"method": "r²SCAN+rVV10", "program": "dft", "energy_above_hull_meV_per_atom": 109}, "notes_on_the_results": {"notes": ["By their coarse meshes of k-points, the list's energies can be several meV off.", "The magnetic order is undecided, since the lowest states are too close to rank with confidence. One of them has opposed spins and no net moment, and the values are for another. DFT often gives a metal weak moments that the real one lacks, so this one's may not be real.", "No state is clearly lower than this one, of those found from 15 collinear starts. The list's distances and energies, per magnetic atom, are from rougher runs with fewer k-points, on the structure relaxed from parallel spins. With the full k-points, and relaxed only where that promised a gain, the best other state lies 0.2 meV per magnetic atom lower. That is so slight that parallel spins are shown by convention. The list leaves out further states, from +1.1 up. The atoms that count as magnetic here are 2/7 of the Te.", "It isn't a half-metal: the majority spin has a gap of 1.92 eV, but the bands that touch have opposite spins.", "Its states at the Fermi level have no value with spin–orbit coupling, since the ground state and the further runs with it and without it don't all have the same net moment, which may or may not be the coupling's doing.", "The ground state's bands, in r²SCAN+rVV10, touch or overlap only slightly, and that functional can close a real gap."]}}